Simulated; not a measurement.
{"formula": "Mg2ScNbO6", "space_group": "R3", "property": "surface energy and band edges", "of": {"face": "(1 1 -2 0)", "terminations": ["O, with 2 O at 0.30 Å beneath it as cut", "O, with O at 0.09 Å and O at 0.25 Å beneath it as cut"]}, "method": {"name": "r²SCAN on a slab, with HSE06 for the band edges that are marked so", "program": "dft", "known_error": "In our tests on ten faces, ionisation energies were on average 0.4 eV off in HSE06 and 0.8 in r²SCAN, and up to 1.1 and 1.7 too low (MgO), and seven faces' affinities 0.3 and 0.4 eV off on average, and up to 0.9 and 1.2; the surface energy is untested."}, "notes": ["The band edges are the crystal's own, and leave out the face's states in the gap, which either side may hold.", "The slab's two sides differ, so its energy and stress are their means, and any pair of numbers is in the order of the terminations.", "The slab is bare and stoichiometric. A learned potential (PET-OMat) chose its cut and starting positions, from which r²SCAN relaxed it, with its middle held. A reconstruction may have been missed.", "The remaining notes are on the crystal's structure and ground state.", "In a wide-gap oxide of Ti, V, Nb, Ta, Mo or W, the gap in r²SCAN is typically 0 to 15% below the measured edge of absorption, by our tests."], "caution": "Some of these results are doubtful; see the notes after them.", "structure": {"cell": {"a": 5.201, "c": 14.048}, "sites": [["Mg", "3a", 0, 0, 0], ["Mg", "3a", 0, 0, 0.4969], ["Sc", "3a", 0, 0, 0.7118], ["Nb", "3a", 0, 0, 0.2074], ["O", "9b", 0.0324, 0.3447, 0.2696], ["O", "9b", 0.0401, 0.6702, 0.7735]], "relaxed_in": "r²SCAN", "starting_structure": "a calculated one from the Alexandria database", "slab": {"atoms": 60, "thickness_A": 15.6, "surface_cell": {"a": 5.56, "b": 7.62, "gamma": 84.7}}}, "values": {"mean_surface_energy_J_per_m2": 1.56, "ionisation_energy_eV": [7.35, 7.35], "electron_affinity_eV": [3.07, 3.07], "ionisation_energy_hse06_eV": [8.1, 8.1], "electron_affinity_hse06_eV": [2.69, 2.7], "filled_surface_states_above_valence_top_eV": 0.53, "mean_tensile_surface_stress_averaged_over_directions_N_per_m": 1.0, "outer_atoms_move_out_from_slab_middle_A": [{"O": -0.22}, {"O": -0.09}]}, "ground_state": {"method": "r²SCAN", "program": "dft", "energy_above_hull_meV_per_atom": 21, "magnetic_order": "none"}, "notes_on_the_results": {"notes": ["Those differ slightly, which adds to the error of any difference between the runs, and can by itself fail a check.", "Relaxing forms new Mg–O bonds of 2.03 Å in place of severed ones.", "The cut breaks 9.5 Mg–O (2.02 to 2.20 Å), 4.7 Nb–O (1.92 to 2.09 Å) and 4.7 Sc–O (2.02 to 2.23 Å) bonds per nm², for the two new faces together."]}, "run_times": {"this_property": ["The learned potential PET-OMat, first guess at the structure, which DFT may not use (10 atoms): 13 s on 4 vCPUs (AMD EPYC).", "The learned potential PET-OMat, screening and relaxations of candidate slabs, 6 runs (at most 128 atoms): from 1.9 min (1 face) to 8.2 min (14 faces) on 16 vCPUs (AMD EPYC), summing to 21 min.", "r²SCAN single point, 17 runs: from 19 s (40 atoms, 12 k-points, cell with vacuum) to 6.3 min (100 atoms, 64 k-points, cell with vacuum) on 16 vCPUs (AMD EPYC), summing to 23 min.", "r²SCAN single point, 8 runs: from 11 s (10 atoms, 96 k-points) to 33 s (40 atoms, 6 k-points, cell with vacuum) on 4 vCPUs (AMD EPYC), summing to 2.1 min.", "r²SCAN single point, 2 runs (50 atoms, cell with vacuum): 39 s (16 k-points) and 2.1 min (121 k-points) on 16 vCPUs (AMD EPYC).", "r²SCAN relaxation in a fixed cell, 2 runs (9 k-points, cell with vacuum): 30 s (40 atoms, 7 steps) and 46 s (60 atoms, 8 steps) on 16 vCPUs (AMD EPYC).", "r²SCAN single point with band energies (60 atoms, 12 k-points, bands at 29 k-points, cell with vacuum): 66 s on 16 vCPUs (AMD EPYC).", "r²SCAN single point with band energies (10 atoms, 4×4×4 k-mesh, bands at 1 k-point): 7 s on 4 vCPUs (AMD EPYC).", "HSE06 single point with band energies (10 atoms, 4×4×4 k-mesh, bands at 5 k-points): 16 s on 16 vCPUs (AMD EPYC).", "HSE06 single point (40 atoms, 6 k-points, cell with vacuum): 47 s on 16 vCPUs (AMD EPYC).", "Together these used 14 vCPU-hours.", "These runs were for 7 cuts of its faces together."]}}